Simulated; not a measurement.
{"subject": "Diffusion of one Bi adatom on bare NiSi(010), in the setting Pnma, whose b is the shortest axis", "series": ["Adatoms on bare NiSi(010), in the setting Pnma, whose b is the shortest axis, in which the adatom changes", "Bi adatoms on bare faces of compounds and semiconductors, in which the substrate changes"], "substrate": "The cell has Ni₄₀Si₄₀ and one adatom, in 10.18 × 11.09 Å at 90°, and is 22.1 Å high. The slab was cut from the bulk crystal, with 5 atomic layers. The lowest 2 are held at the bulk's places. Its lattice constants are r²SCAN+rVV10's. This five-layer slab takes a (1×2) distortion of up to 0.5 Å, which is calculated and not a measured one, and an adsorbate can change it. So a structure in which the slab's atoms have moved far can count some of that gain as binding. The clean slab was relaxed in each semilocal method, also from one random shake, which found nothing lower by over 0.02 eV.", "method": {"r²SCAN+rVV10": "Plane-wave PAW in the DFT code, with a cutoff of 510 eV (the middle of a smooth one), 3 × 3 k-points centred on Γ, Gaussian smearing of 0.15 eV extrapolated to zero, and a dipole correction. Sites and saddles were run without spin, unless a test of each found a lower magnetic state. Each site and saddle is converged to 0.03 eV/Å on DFT's own forces, and each saddle's DFT curvature along its path is negative or nearly zero, unless a doubt says otherwise. Forces had an SCF tolerance of 1e-6 eV an atom, which is looser than the default. Each energy had the default, and the program's search for lower electronic states.", "rev-vdW-DF2": "Converged in the same way in the same cell, with a cutoff of 420 eV. Its points began at r²SCAN+rVV10's, and it had no search of its own for other sites or paths.", "RPBE": "Converged in the same way in the same cell, with a cutoff of 420 eV. Its points began at r²SCAN+rVV10's, and it had no search of its own for other sites or paths.", "search": "The learned potential PET-OMat-S v1.0.0 and then PET-MAD-S v1.6.0, corrected to this case's 93 r²SCAN+rVV10 points, proposed the structures. From 25 unlike places it found 11 sites and traced 22 paths between sites. Exchange with the surface's atoms isn't covered. Every energy here is DFT's, but which sites a saddle joins, and the stability of each point in other directions, rest on that corrected potential.", "left_out": "The energies have no zero-point or thermal part, and no spin–orbit coupling. The cell is neutral, and the surface has no defects but those named."}, "known_errors": ["Against 87 measured barriers on flat faces, mostly of metals, r²SCAN+rVV10's median error is 26% (0.08 eV), more often too high than too low, which misses our mark of 20%. Between cases that share an adatom or a substrate and differ by over 0.1 eV, it has the right order in 169 of 186 pairs, with a mean error of 47% of the mean difference. The measurements have errors too, and those of different laboratories sometimes differ severalfold. Only 9 of them aren't on metals (Ge(001), Si(001), TiO2(110), graphene), and there the median error is 31% (0.09 eV), or 26% in PBEsol.", "Against 26 measured adsorption energies of metal atoms, nearly all on metals, r²SCAN+rVV10's median error is 26% (0.53 eV; always guessing the measured median gives 15%), and it binds too strongly in 21. That misses our mark of 10%.", "A harder search from other starts, begun on another potential, was made for 19 random cases of this sort (4 slower ones, on the less symmetric faces above all, had not ended, and may do worse). It changed 1 of 18 barriers by over 0.03 eV (+0.12 eV), and 3 more had a value in only one of the searches. Rearranged structures are only met by chance, and it met one over 0.1 eV below the usual search's lowest in 4 of those cases. In one its lowest site was 0.1 eV (3%) lower.", "Thicker or wider slabs of this sort weren't tried with an adatom."], "meanings": "An adsorption energy is from the clean slab and the free atom, and is negative where the atom binds. A barrier for hopping is the highest saddle on the lowest route that was found from the adatom's lowest site to a copy of it, less that site's energy. A structure counts as rearranged, and not as a site, if an atom of the slab has left its place, or if the adatom lies over 2 Å below where it would touch the slab from above (by covalent radii).", "doubts": ["Some of these results are doubtful; see the notes after them."], "energies_eV": {"barrier for hopping, in the easiest direction": {"r²SCAN+rVV10": 0.448, "rev-vdW-DF2": 0.444, "RPBE": 0.416}, "barrier for hopping, in any other direction": {"r²SCAN+rVV10": 0.671, "rev-vdW-DF2": 0.601, "RPBE": 0.636}, "adsorption energy": {"r²SCAN+rVV10": -3.467, "rev-vdW-DF2": -3.635, "RPBE": -2.943}}, "agreement_between_methods": ["The barrier for hopping spans 0.032 eV among these 3 methods, or 7% of their mean size.", "The adsorption energy spans 0.692 eV among these 3 methods, or 21% of their mean size.", "They agree on the sign of each energy that more than one of them gives."], "rates_per_second": {"about": "At 25, 100, 250 and 400 °C, for crossing one copy of that saddle from the site that its barrier counts from, by transition-state theory with no tunnelling or recrossing. Every method takes r²SCAN+rVV10's prefactors, which treat the adatom alone, on a held slab, as a quantum harmonic oscillator. The prefactors haven't been checked against measurements, and an error of 0.1 eV in a barrier changes a rate 49-fold at 25 °C and 5.6-fold at 400 °C.", "hopping, in the easiest direction": {"prefactor": "1.4e12, 1.4e12, 1.4e12, 1.4e12 (from vibrations of 1.7, 2.3 and 2.7 THz at the site, and 2.3 and 3.3 THz across the saddle)", "r²SCAN+rVV10": "3.6e4, 1.2e6, 6.5e7, 6.0e8", "rev-vdW-DF2": "4.2e4, 1.4e6, 7.1e7, 6.4e8", "RPBE": "1.3e5, 3.3e6, 1.3e8, 1.0e9", "fastest_over_slowest": "3.5, 2.7, 2, 1.7"}, "hopping, in any other direction": {"prefactor": "1.5e12, 1.5e12, 1.5e12, 1.5e12 (from vibrations of 1.7, 2.3 and 2.7 THz at the site, and 2.0 and 3.5 THz across the saddle)", "r²SCAN+rVV10": "6.9e0, 1.3e3, 5.2e5, 1.4e7", "rev-vdW-DF2": "1.0e2, 1.2e4, 2.5e6, 4.8e7", "RPBE": "2.7e1, 3.9e3, 1.1e6, 2.6e7", "fastest_over_slowest": "15, 8.8, 4.7, 3.3"}}, "routes_in_r²SCAN+rVV10": {"barrier for hopping, in the easiest direction": "On the corrected potential the route has 4 moves, of 0.9, 2.3, 0.9 and 2.3 Å, and advances by (5.1, 0.0) Å.", "barrier for hopping, in any other direction": "On the corrected potential the route has 12 moves, of 0.9, 3.1, 0.5, 1.2, 1.5, 1.0, 2.2, 1.5, 1.2, 0.5, 1.4 and 1.5 Å, and advances by (5.1, -11.1) Å."}, "sites_and_saddles_in_r²SCAN+rVV10": {"lowest site": {"nearest_neighbours_A": "1 Ni at 2.68, 1 Si at 2.70, 1 Si at 2.80", "height_over_the_clean_slab's_outermost_atom_A": 1.66, "most_displaced_atom_of_the_slab": "Si, by 0.14 Å", "adatom's_Bader_charge_e": 0.24, "adatom's_Hirshfeld_moment_muB": 0.0, "change_in_the_work_function_eV": -0.28, "atoms_around_the_adatom_A": "Bi 0.00 0.00 0.00; Ni 1.00 -1.86 -1.65; Si 0.16 2.19 -1.58; Si -2.28 -0.47 -1.56; Si 2.80 -0.54 -1.60; Ni 1.12 0.51 -3.08; Si -0.52 -1.13 -3.17; Ni -1.49 -2.75 -1.75; Ni -1.39 1.12 -3.16"}, "saddle of the hop in the easiest direction": {"energy_over_the_lowest_site_eV": 0.448, "nearest_neighbours_A": "1 Si at 2.62, 1 Si at 2.66", "height_over_the_clean_slab's_outermost_atom_A": 2.05, "most_displaced_atom_of_the_slab": "Si, by 0.40 Å", "adatom's_Bader_charge_e": 0.07, "adatom's_Hirshfeld_moment_muB": 0.0, "change_in_the_work_function_eV": -0.16, "adatom's_rough_share_of_the_motion_along_the_path": 0.89, "atoms_around_the_adatom_A": "Bi 0.00 0.00 0.00; Si 1.07 1.24 -2.05; Si -1.49 -0.91 -2.01; Ni -0.67 2.68 -2.08; Ni 1.85 -2.29 -2.06; Ni -0.54 0.49 -3.69; Ni -0.67 -3.05 -2.14; Si 0.32 -1.69 -3.63; Ni 2.00 -0.17 -3.66"}, "saddle of the hop in another direction": {"energy_over_the_lowest_site_eV": 0.671, "nearest_neighbours_A": "1 Ni at 2.57, 1 Ni at 2.60, 1 Si at 2.87", "height_over_the_clean_slab's_outermost_atom_A": 2.05, "most_displaced_atom_of_the_slab": "Si, by 0.18 Å", "adatom's_Bader_charge_e": 0.27, "adatom's_Hirshfeld_moment_muB": 0.0, "change_in_the_work_function_eV": -0.31, "adatom's_rough_share_of_the_motion_along_the_path": 0.88, "atoms_around_the_adatom_A": "Bi 0.00 0.00 0.00; Ni 1.44 -0.16 -2.13; Ni -1.24 0.75 -2.15; Si 0.51 2.11 -1.87; Si -1.96 -1.50 -1.98; Si 0.67 -2.63 -2.04; Si -0.16 -0.26 -3.78; Si 3.28 -1.54 -2.10"}, "other site 1": {"energy_over_the_lowest_site_eV": 0.022, "nearest_neighbours_A": "1 Si at 2.63, 1 Ni at 2.69, 1 Si at 2.70", "height_over_the_clean_slab's_outermost_atom_A": 1.88, "most_displaced_atom_of_the_slab": "Si, by 0.67 Å", "adatom's_Bader_charge_e": 0.15, "adatom's_Hirshfeld_moment_muB": 0.0, "change_in_the_work_function_eV": -0.14, "atoms_around_the_adatom_A": "Bi 0.00 0.00 0.00; Si 1.91 -0.44 -1.76; Ni 0.12 -1.87 -1.93; Si -0.75 1.88 -1.78; Ni 0.22 0.39 -3.41; Si -3.25 -0.44 -1.86; Si -1.43 -1.19 -3.43; Ni -2.41 -2.60 -1.94"}, "other site 2": {"energy_over_the_lowest_site_eV": 0.023, "nearest_neighbours_A": "1 Si at 2.63, 1 Ni at 2.71, 1 Si at 2.71", "height_over_the_clean_slab's_outermost_atom_A": 1.8, "most_displaced_atom_of_the_slab": "Si, by 0.20 Å", "adatom's_Bader_charge_e": 0.15, "adatom's_Hirshfeld_moment_muB": 0.0, "change_in_the_work_function_eV": -0.18, "atoms_around_the_adatom_A": "Bi 0.00 0.00 0.00; Si 1.96 -0.55 -1.67; Ni 0.17 -1.98 -1.84; Si -0.69 1.99 -1.70; Ni 0.27 0.39 -3.25; Si -3.19 -0.58 -1.76; Si -1.37 -1.23 -3.31; Ni -2.26 1.01 -3.25; Ni -2.35 -2.80 -1.88"}}, "clean_surface": {"work_function_eV": {"r²SCAN+rVV10": 4.83, "rev-vdW-DF2": 4.97, "RPBE": 4.65}, "top_layer's_d_band_centre_from_the_Fermi_level_eV": {"r²SCAN+rVV10": {"Ni": -1.93}}}, "free_atom": {"moment_muB": {"r²SCAN+rVV10": 3.0, "rev-vdW-DF2": 3.0, "RPBE": 3.0}}, "notes_on_the_results": {"doubts": ["At the saddle of the hop in the easiest direction an atom far from the adatom has moved by 0.4 Å, so its energy probably depends on the cell's size.", "At the other site 1 an atom far from the adatom has moved by 0.6 Å, so its energy probably depends on the cell's size."]}, "run_times": ["r²SCAN+rVV10 relaxation of a clean slab (80 atoms): 416 s on 16 vCPUs (AMD EPYC).", "search for sites and paths on the learned potential PET-OMat-S v1.0.0 (81 atoms): 821 s on 8 vCPUs (AMD EPYC).", "r²SCAN+rVV10 single points that steer the search in the DFT code, 15 runs (81 atoms): 10 to 22 s each on one H100.", "search for sites and paths on the learned potential PET-MAD-S v1.6.0, corrected to the DFT points so far, 7 runs (81 atoms): 432 to 1,795 s each on 16 vCPUs (AMD EPYC, Intel Xeon).", "r²SCAN+rVV10 points that settle a minimum, and its search for lower states, in the DFT code, 4 runs (81 atoms): 43 to 64 s each on one H100.", "r²SCAN+rVV10 points that settle a saddle, and its search for lower states, in the DFT code, 9 runs (81 atoms): 45 to 57 s each on one H100.", "r²SCAN+rVV10 single point of a clean slab, with the search for lower states, in the DFT code (80 atoms): 361 s on 16 vCPUs (AMD EPYC).", "r²SCAN+rVV10 states of a free atom in the DFT code (1 atoms): 66 s on 8 vCPUs (AMD EPYC).", "r²SCAN+rVV10 single points for the adatom's vibrations in the DFT code, 3 runs (81 atoms): 22 to 24 s each on one H100.", "rev-vdW-DF2 relaxation of a clean slab, 2 runs (80 atoms): 69 to 359 s each on 16 vCPUs (AMD EPYC).", "rev-vdW-DF2 single point of a clean slab, with the search for lower states, in the DFT code (80 atoms): 268 s on 16 vCPUs (AMD EPYC).", "rev-vdW-DF2 states of a free atom in the DFT code (1 atoms): 22 s on 8 vCPUs (AMD EPYC).", "rev-vdW-DF2 points that settle a saddle, and its search for lower states, in the DFT code, 4 runs (81 atoms): 32 to 54 s each on one H100.", "rev-vdW-DF2 points that settle a minimum, and its search for lower states, in the DFT code, 3 runs (81 atoms): 28 to 44 s each on one H100.", "RPBE relaxation of a clean slab, 2 runs (80 atoms): 72 to 284 s each on 16 vCPUs (AMD EPYC).", "RPBE single point of a clean slab, with the search for lower states, in the DFT code (80 atoms): 242 s on 16 vCPUs (AMD EPYC).", "RPBE states of a free atom in the DFT code (1 atoms): 14 s on 8 vCPUs (AMD EPYC).", "RPBE points that settle a saddle, and its search for lower states, in the DFT code, 4 runs (81 atoms): 30 to 69 s each on one H100.", "RPBE points that settle a minimum, and its search for lower states, in the DFT code, 3 runs (81 atoms): 38 to 43 s each on one H100."]}